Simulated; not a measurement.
{"formula": "Zr4P3S", "space_group": "R-3m", "property": "plasma frequency and Fermi velocity", "method": {"name": "r²SCAN", "program": "Our DFT code and BoltzTraP2 26.3.1", "known_error": "In our tests on 28 metals, its plasma frequencies missed the measured ones by 13% in the median and were mostly too high, most of all in the magnets Fe and FeSn, at 1.7 and 2.6 times the measured."}, "notes": ["BoltzTraP2 interpolated the bands from 2788 irreducible k-points. The sums over the Fermi surface are at 300 K, without spin–orbit coupling. The plasma frequency is Drude's, unscreened. All electrons are taken to have one mean free path λ, which isn't calculated. Correlations that make electrons heavier are left out."], "values": {"plasma_frequency_eV": 4.94, "rms_fermi_velocity_1e5_m_per_s": 6.34, "resistivity_times_mean_free_path_1e-16_ohm_m2": 13.6, "lowest_plasma_frequency_eV": 3.21, "highest_plasma_frequency_eV": 5.6, "resistivity_times_mean_free_path_along_best_axis_1e-16_ohm_m2": 10.7, "resistivity_times_mean_free_path_along_worst_axis_1e-16_ohm_m2": 30.1}, "structure": {"cell": {"a": 3.734, "c": 36.886}, "sites": [["Zr", "6c", 0, 0, 0.1205], ["Zr", "6c", 0, 0, 0.3772], ["P", "3a", 0, 0, 0], ["P", "6c", 0, 0, 0.2503], ["S", "3b", 0, 0, 0.5]], "relaxed_in": "r²SCAN", "starting_structure": "a calculated one from the Alexandria database"}, "ground_state": {"method": "r²SCAN", "program": "our DFT code", "energy_above_hull_meV_per_atom": 83, "magnetic_order": "none"}, "repeats": [{"of": "a sum over the Fermi surface", "report": ["Fermi surface at 300 K, on the structure that our DFT code relaxed, by BoltzTraP2 on VASP's bands in r²SCAN without spin–orbit coupling.", "The plasma frequency is 5.61 eV in the ab plane and 3.21 along c, with a root mean square of 4.94. The root-mean-square velocity is 6.34 × 10⁵ m/s. On its own k-mesh and at 300 K, this sum has 0.43 states per eV and atom at the Fermi level.", "With one mean free path for all electrons, the resistivity times that path is 10.7 × 10⁻¹⁶ Ω m² in the ab plane and 30.1 along c, with a harmonic mean of 13.6.", "Each run chooses its own uniform k-mesh, which here has 32,000 points, so part of any difference from another run may be the mesh's."], "run_times": {"this_calculation": ["BoltzTraP2, band interpolation and Boltzmann transport, 5 runs (8 atoms, 8 bands): from 5 s (72 irreducible k-points) to 51 s (2,788 irreducible k-points) on 4 vCPUs (AMD EPYC), summing to 84 s."]}}], "notes_on_the_results": {"notes": ["The plasma frequency is 5.60 eV in the ab plane and 3.21 along c, with a root mean square of 4.94. On their own k-mesh, these sums have 0.43 states per eV and atom at the Fermi level.", "The resistivity times λ is 10.7 × 10⁻¹⁶ Ω m² in the ab plane and 30.1 along c, with a harmonic mean of 13.6."]}, "run_times": {"this_property": ["Our DFT code, r²SCAN single point with band energies (8 atoms, 432 k-points, bands at 72 k-points): 14 s on 4 vCPUs (Intel Xeon).", "Our DFT code, r²SCAN single point with band energies, 9 runs (8 atoms, 432 k-points): from 7 s (bands at 160 k-points) to 27 s (bands at 1,394 k-points) on 16 vCPUs, summing to 2.1 min.", "BoltzTraP2, band interpolation and Boltzmann transport, 5 runs (8 atoms, 8 bands): from 7 s (72 irreducible k-points) to 60 s (2,788 irreducible k-points) on 4 vCPUs (AMD EPYC), summing to 99 s.", "Together these used 41 vCPU-minutes."]}}